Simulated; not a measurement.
{"property": "how strain changes a hop's barrier", "host": "zinc-blende GaSb", "formula": "GaSb", "defect": "Sc on a site of Ga paired with a vacancy of Ga", "symbol": "Sc_Ga–v_Ga", "method": "Plane-wave PAW DFT, in a supercell of 256 sites with one k-point away from Γ, Gaussian smearing of 0.01 eV and no symmetry, at 0 K and without vibrations, dispersion or spin–orbit coupling. The starts are the lowest form and the highest saddle of the lowest path for long-range travel that a search with elastic bands had found in r²SCAN, without strain and with an older build. That path keeps the vacancy within 6.0 Å of the guest. r²SCAN relaxed the atoms to 0.005 eV/Å without strain, and to 0.01 at each strain of the series. The saddle, to twice those forces, came from a minimum-mode search that tested its curvature and order once but not its ends, and was mostly followed by relaxations across that mode and our own Newton steps along it. HSE06, PBEsol and DD-r²SCAN each moved the atoms again, without strain. Each method has its own lattice and elastic constants, and its cutoff's middle is 450 eV in r²SCAN, 390 eV in HSE06, 390 eV in PBEsol and 450 eV in DD-r²SCAN. DD-r²SCAN is a dielectric-dependent global hybrid on r²SCAN, whose 6.5% of exact exchange is the inverse of r²SCAN's optical permittivity. Each relaxed cell was searched for lower electronic states. A strained one starts from the unstrained structure and magnetic order, so another form may come lower under strain. Dipoles come from the stress less the perfect supercell's, averaged over the defect's own symmetry. Charged formation energies have Kumagai and Oba's correction, with r²SCAN's static permittivity and its slope in the strain. Their dipoles take the band edge's own slope, in place of the program's estimated offset. A barrier is a plain difference of energies.", "known_error": "This kind missed its check against measurements. The main methods missed five measured migration volumes, all small, by 93% of their mean size on average. Only one was in a host with a gap, germanium, where r²SCAN has the right sign but over twice the size. No saddle's anisotropy was checked. A migration volume can depend on the supercell's size, mostly in oxides and Ge. In r²SCAN a larger supercell changed 13 of 77 migration volumes by over 10% and 0.5 Å³, with a median of 19% among those. Ten of them were among the 32 in oxides, and two among the five in Ge.", "definitions": "Strain and stress are positive in tension. The conventional cell's a lies along x and its b in the plane of x and y, and tensors are listed as xx, yy, zz, yz, xz and xy. The elastic dipole is minus the formation energy's slope in the strain, with the atoms' chemical potentials fixed. The relaxation volume is that energy's slope in the pressure, where 1 Å³ is 6.24 meV/GPa. It's the crystal's change of volume at a fixed number of sites. An atom's listed neighbours are only its nearest, and may leave out bonds that are over about a tenth longer. So these volumes and the series leave out the new site that a vacancy's atom may take elsewhere, which its formation volume and enthalpy would include. A charged defect's values depend on where its electrons go, and have the Fermi level tied to the valence band's top unless they name the conduction band. Where a strain splits either edge, dipoles and slopes take its mean. The barrier is the saddle's energy over the lowest form's, which needn't lie beside it, and leaves out the defect's formation. The migration dipole is the saddle's less the mean over the lowest form's orientations, and a positive migration volume means that pressure raises the barrier. Under biaxial strain the crystal is a film on the named plane with a free face, and under uniaxial stress a bar along the named direction with free sides, both by linear elasticity. Slopes are for the printed orientation under each equivalent plane or direction. The series takes at each sign the one that lowers the energy most, as if the defect could turn, and does so for the form and the saddle separately, so it gives the easiest copy of this hop, which needn't be enough for long-range travel. The barrier's slopes hold only while a strain splits the lowest form's orientations by less than kT.", "notes": ["This charge needn't be the stable one at a given Fermi level.", "The series changes the barrier by more than the margin at which the search met another form. No such rival was strained, so at the larger strains this needn't be the barrier to travel.", "PBEsol has no value for the lowest form, since an atom moved 0.43 Å from r²SCAN's structure.", "PBEsol has no value for the saddle, since an atom moved 0.57 Å from r²SCAN's structure.", "In r²SCAN the correction for the charge's images gives +4 Å³ of the relaxation volume of the saddle, which is less sure for that.", "At a biaxial strain of -2% in r²SCAN, the saddle may have changed its form, as an atom moved 0.40 Å."], "host_crystal": {"space_group": "F-43m", "a_b_c_Å": {"r²SCAN": [6.132, 6.132, 6.132], "HSE06": [6.141, 6.141, 6.141], "PBEsol": [6.111, 6.111, 6.111], "DD-r²SCAN": [6.122, 6.122, 6.122]}, "volume_per_atom_Å3": {"r²SCAN": 28.82, "HSE06": 28.94, "PBEsol": 28.53, "DD-r²SCAN": 28.68}, "bulk_modulus_GPa": {"r²SCAN": 54, "HSE06": 54, "PBEsol": 48, "DD-r²SCAN": 55}, "elastic_constants_in_r²SCAN_GPa": {"C11": 87, "C12": 37, "C44": 44}, "band_gap_eV": {"r²SCAN": 0.42, "HSE06": 0.73, "DD-r²SCAN": 0.73}, "gap_under_pressure_meV_per_GPa": {"r²SCAN": 141.1, "HSE06": 153.1, "DD-r²SCAN": 145.1}}, "lowest_form": {"charge": -3, "net_spin_μB": 0, "structure_in_r²SCAN": {"point_group_within_0.04_Å": "mm2", "in_words": "One Sc lies between the sites, with 1 Sb at 2.76 Å, 4 Sb at 2.96 Å, 2 Ga at 3.02 Å and 1 Sb at 3.31 Å. A site of Ga, which in the perfect crystal has 4 neighbours at a mean 2.65 Å, is empty, with 1 Sb at 2.27 Å, 2 Sb at 2.52 Å and 1 Sb at 2.67 Å from its middle. A site of Ga, which in the perfect crystal has 4 neighbours at a mean 2.65 Å, is empty, with 1 Sb at 2.27 Å and 3 Sb at 2.51 to 2.66 Å from its middle. The host's other largest moves are Sb by 0.39 Å and Sb by 0.39 Å.", "nearest_atoms_Å": ["Sc 0.00 0.00 0.80", "Sb -2.84 -2.84 -1.73", "Sb 2.84 2.84 -1.73", "Sb 0.05 2.95 1.05", "Sb 2.95 0.06 1.05", "Sb -2.95 -0.05 1.05", "Sb -0.05 -2.95 1.05", "Sb 0.00 0.00 -1.95", "Ga -1.67 1.67 2.68", "Ga 1.67 -1.67 2.68", "Sb 0.00 0.00 4.12"]}, "Bader_charges_and_volumes_in_r²SCAN": "Sc +1.55 e and 12.5 Å³; the perfect host's Ga +0.38 e and 20.9 Å³; the perfect host's Sb -0.38 e and 36.8 Å³", "elastic_dipole_eV": {"r²SCAN": [-7.5, -7.5, -5.3, 0.0, 0.0, -1.5], "HSE06": [-7.6, -7.6, -5.6, 0.1, 0.1, -1.4], "DD-r²SCAN": [-7.3, -7.3, -5.0, 0.0, 0.0, -1.5]}, "relaxation_volume_Å3": {"r²SCAN": -20.2, "HSE06": -20.7, "DD-r²SCAN": -18.9}, "relaxation_volume_with_the_Fermi_level_at_the_conduction_band_Å3": {"r²SCAN": -88.1, "HSE06": -94.3, "DD-r²SCAN": -88.7}}, "saddle": {"charge": -3, "net_spin_μB": 0, "structure_in_r²SCAN": {"point_group_within_0.04_Å": "1", "in_words": "One Sc has 4 Sb at 2.76 to 2.84 Å and 1 Ga at 3.10 Å, and lies 0.25 Å from a site of Ga, which in the perfect crystal has 4 neighbours at a mean 2.65 Å. One Ga lies between the sites, with 1 Sb at 2.59 Å, 3 Sb at 2.90 to 3.05 Å and 1 Sc at 3.10 Å. A site of Ga, which in the perfect crystal has 4 neighbours at a mean 2.65 Å, is empty, with 2 Sb at 2.24 to 2.36 Å, 1 Sb at 2.52 Å and 1 Sb at 3.31 Å from its middle. A site of Ga, which in the perfect crystal has 4 neighbours at a mean 2.65 Å, is empty, with 2 Sb at 2.30 to 2.36 Å and 2 Sb at 2.59 to 2.68 Å from its middle. The host's other largest moves are Sb by 0.67 Å, Sb by 0.42 Å, Sb by 0.40 Å and Sb by 0.36 Å.", "nearest_atoms_Å": ["Sc -1.26 -2.08 -0.97", "Ga 0.47 0.18 0.25", "Sb -2.41 2.27 3.18", "Sb 3.27 2.25 -2.51", "Sb 0.82 2.73 -0.10", "Sb -2.69 -0.26 0.59", "Sb 0.41 -0.55 3.21", "Sb 3.26 -0.60 0.41", "Sb 0.31 -0.59 -2.67", "Sb -2.74 -3.71 -2.76", "Sb 0.55 -3.68 0.52"]}, "Bader_charges_and_volumes_in_r²SCAN": "Sc +1.53 e and 13.9 Å³; Ga +0.29 e and 21.2 Å³", "elastic_dipole_eV": {"r²SCAN": [-3.4, -1.1, -4.7, -2.5, 2.9, -1.2], "HSE06": [-4.0, -1.0, -5.2, -1.0, 2.8, -1.4], "DD-r²SCAN": [-3.4, -0.6, -4.6, -1.8, 2.8, -1.4]}, "relaxation_volume_Å3": {"r²SCAN": -9.2, "HSE06": -10.1, "DD-r²SCAN": -8.4}, "relaxation_volume_with_the_Fermi_level_at_the_conduction_band_Å3": {"r²SCAN": -77.0, "HSE06": -83.7, "DD-r²SCAN": -78.1}}, "hop": {"largest_moves_between_its_ends": "Ga by (3.0, 0.0, -3.0) Å", "barrier_eV": {"r²SCAN": 1.85, "HSE06": 1.84, "DD-r²SCAN": 1.91}, "migration_dipole_eV": {"r²SCAN": [3.4, 5.6, 2.1, -2.5, 2.9, -1.2], "HSE06": [2.9, 6.0, 1.8, -1.0, 2.8, -1.4], "DD-r²SCAN": [3.1, 5.9, 1.9, -1.8, 2.8, -1.4]}, "migration_volume_Å3": {"r²SCAN": 11.0, "HSE06": 10.7, "DD-r²SCAN": 10.6}, "slopes_of_the_barrier": {"meV_per_%_of_biaxial_strain": {"(0 0 1)": {"r²SCAN": -73, "HSE06": -74, "DD-r²SCAN": -73}, "(0 1 0)": {"r²SCAN": -6, "HSE06": 3, "DD-r²SCAN": 0}, "(1 0 0)": {"r²SCAN": -48, "HSE06": -53, "DD-r²SCAN": -52}}, "meV_per_%_of_strain_under_uniaxial_stress": {"[1 1 0]": {"r²SCAN": -23, "HSE06": -22, "DD-r²SCAN": -22}, "[1 -1 0]": {"r²SCAN": -47, "HSE06": -50, "DD-r²SCAN": -50}, "[1 0 -1]": {"r²SCAN": 27, "HSE06": 31, "DD-r²SCAN": 29}, "[0 1 1]": {"r²SCAN": 2, "HSE06": -15, "DD-r²SCAN": -7}, "[0 1 -1]": {"r²SCAN": -49, "HSE06": -36, "DD-r²SCAN": -44}, "[1 0 1]": {"r²SCAN": -33, "HSE06": -28, "DD-r²SCAN": -29}}}, "classical_rates_with_an_assumed_prefactor_of_1e13_per_s": {"at_400_°C": {"log10_of_hops_per_s": {"r²SCAN": -0.8, "HSE06": -0.8, "DD-r²SCAN": -1.3}, "factor_at_1_GPa_of_pressure": {"r²SCAN": 0.3, "HSE06": 0.32, "DD-r²SCAN": 0.32}, "range_of_the_methods_in_decades": 0.5}}}, "agreement_of_the_methods": "Each of the defect's volumes and slopes has 3 methods. Of the 13 that aren't close to zero, they differ on the sign of 1 (the uniaxial slope for the barrier on [0 1 1]), and their range is a median 9% of the largest size.", "series_in_r²SCAN": {"hydrostatic_pressure": {"volume_change_%": [-1.5, 0.0, 1.5], "pressure_GPa": [0.83, 0.0, -0.77], "lowest_form": {"mean_distance_from_Sc_to_its_5_nearest_Sb_Å": [2.906, 2.922, 2.938], "mean_distance_from_an_empty_site_of_Ga_to_its_neighbours_Å": [2.462, 2.492, 2.521]}, "saddle": {"mean_distance_from_Sc_to_its_4_nearest_Sb_Å": [2.798, 2.808, 2.818], "mean_distance_from_an_empty_site_of_Ga_to_its_neighbours_less_any_that_has_left_its_site_Å": [2.515, 2.544, 2.574]}, "barrier_eV": [1.9, 1.846, 1.789]}, "biaxial_strain_on_(0 0 1)_unless_another_is_named": {"strain_%": [-2.0, -1.0, 0.0, 1.0, 2.0], "stress_GPa": [-1.99, -0.96, 0.0, 0.89, 1.71], "volume_change_per_unit_strain": 1.15, "lowest_form": {"plane": ["(0 0 1)", "(0 0 1)", null, "(0 1 0)", "(0 1 0)"], "mean_distance_from_Sc_to_its_5_nearest_Sb_Å": [2.888, 2.904, 2.922, 2.932, 2.943], "mean_distance_from_an_empty_site_of_Ga_to_its_neighbours_Å": [2.46, 2.474, 2.492, 2.518, 2.546]}, "saddle": {"plane": ["(0 1 0)", "(0 1 0)", null, "(0 0 1)", "(0 0 1)"], "mean_distance_from_Sc_to_its_4_nearest_Sb_Å": [2.799, 2.804, 2.808, 2.815, 2.822], "mean_distance_from_an_empty_site_of_Ga_to_its_neighbours_less_any_that_has_left_its_site_Å": [2.514, 2.519, 2.544, 2.57, 2.594]}, "barrier_eV": [1.869, 1.865, 1.846, 1.773, 1.677]}, "uniaxial_stress_along_[1 1 0]_unless_another_is_named": {"strain_%": [-1.0, 0.0, 1.0], "stress_GPa": [-0.92, 0.0, 0.87], "volume_change_per_unit_strain": 0.56, "lowest_form": {"direction": ["[1 1 0]", null, "[1 0 -1]"], "mean_distance_from_Sc_to_its_5_nearest_Sb_Å": [2.917, 2.922, 2.928], "mean_distance_from_an_empty_site_of_Ga_to_its_neighbours_Å": [2.483, 2.492, 2.505]}, "saddle": {"direction": ["[1 0 -1]", null, "[0 1 -1]"], "mean_distance_from_Sc_to_its_4_nearest_Sb_Å": [2.808, 2.808, 2.813], "mean_distance_from_an_empty_site_of_Ga_to_its_neighbours_less_any_that_has_left_its_site_Å": [2.527, 2.544, 2.551]}, "barrier_eV": [1.84, 1.846, 1.796]}}, "run_times": ["r²SCAN relaxation and search for lower states of the perfect supercell, in the DFT code (256 atoms): 336 s on 32 vCPUs (Intel Xeon).", "r²SCAN relaxation and search for lower states, in the DFT code (255 atoms): 1,894 s on 32 vCPUs (AMD EPYC 9755).", "r²SCAN relaxations and searches for lower states under strain of the perfect supercell, in the DFT code, 6 runs (256 atoms): 1,083 to 1,959 s each on 32 vCPUs (AMD EPYC 9755).", "r²SCAN relaxations and searches for lower states under strain, in the DFT code (255 atoms): 11,114 s on 32 vCPUs (AMD EPYC 9755).", "r²SCAN saddle search and search for lower states, in the DFT code (255 atoms): 4,564 s on 32 vCPUs (AMD EPYC 9755).", "r²SCAN saddle searches and searches for lower states under strain, in the DFT code (255 atoms): 17,884 s on 32 vCPUs (Intel Xeon 6975P-C).", "HSE06 relaxation and search for lower states of the perfect supercell, in the DFT code (256 atoms): 101 s on one H100.", "HSE06 relaxation and search for lower states, in the DFT code (255 atoms): 131 s on one H100.", "HSE06 saddle search and search for lower states, in the DFT code (255 atoms): 130 s on one H100.", "PBEsol relaxation and search for lower states of the perfect supercell, in the DFT code (256 atoms): 371 s on 32 vCPUs (AMD EPYC 9755).", "PBEsol relaxation and search for lower states, in the DFT code (255 atoms): 835 s on 32 vCPUs (AMD EPYC 9755).", "PBEsol saddle search and search for lower states, in the DFT code (255 atoms): 2,635 s on 32 vCPUs (Intel Xeon 6975P-C).", "DD-r²SCAN relaxation and search for lower states of the perfect supercell, in the DFT code (256 atoms): 137 s on one H100.", "DD-r²SCAN relaxation and search for lower states, in the DFT code (255 atoms): 159 s on one H100.", "DD-r²SCAN saddle search and search for lower states, in the DFT code (255 atoms): 167 s on one H100."]}